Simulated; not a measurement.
{"formula": "Pd2PtSn8", "space_group": "P-1", "property": "Bader charges", "method": {"name": "r²SCAN, with Bader's analysis of the density", "program": "our DFT code", "known_error": "In our tests on over 100 crystals, our DFT code's and VASP's mean charges of an element differed by 0.01 e in the median, and by about 0.3 e at most, in perchlorates, where our DFT code's match a calculation with all the electrons."}, "notes": ["Sites are numbered by element in the order of the structure's list, and are given only where an element's atoms differ by 0.05 e or more.", "A Bader charge is not an oxidation state: in a salt it's usually smaller, and in an alloy it also counts how the atoms share the space.", "Our own script averages the atoms' charges, and gives any maximum of the density on a bond between two like atoms of a non-metal or metalloid to those atoms.", "Electrons between the atoms, as in an electride, count as an atom's unless the density has a maximum there.", "The values leave out spin–orbit coupling.", "The remaining notes are on the crystal's structure and ground state.", "r²SCAN puts grey tin, the reference for Sn, about 0.1 eV per atom too far below white tin, the metal (against the real difference in Mehl et al., arXiv:2010.07168). So a metal's formation energy can be about 0.1 eV too high for each Sn atom, as our fit to measured intermetallics also finds, with a wide scatter. That changes its energy above the hull only where elemental Sn is a competing phase."], "values": {"mean_charges_e": {"Pd": -0.74, "Pt": -1.19, "Sn": 0.33}, "charges_of_unlike_sites_e": {"Sn1": 0.34, "Sn2": 0.37, "Sn3": 0.31, "Sn4": 0.31}, "mean_basin_volumes_Å3": {"Pd": 20.7, "Pt": 25.6, "Sn": 25.7}}, "structure": {"cell": {"a": 5.273, "b": 6.796, "c": 8.319, "alpha": 73.66, "beta": 89.14, "gamma": 73.04}, "sites": [["Pd", "2i", 0.1868, 0.4148, 0.393], ["Pt", "1a", 0, 0, 0], ["Sn", "2i", 0.1983, 0.1127, 0.2408], ["Sn", "2i", 0.2393, 0.2105, 0.7522], ["Sn", "2i", 0.2723, 0.716, 0.5416], ["Sn", "2i", 0.3754, 0.6187, 0.1127]], "relaxed_in": "r²SCAN", "starting_structure": "a calculated one from the Alexandria database"}, "ground_state": {"method": "r²SCAN", "program": "our DFT code", "energy_above_hull_meV_per_atom": 114, "magnetic_order": "none"}, "run_times": {"this_property": ["Our DFT code, r²SCAN single point with Bader charges (11 atoms, 336 k-points): 28 s on 16 vCPUs (Intel Xeon)."]}}